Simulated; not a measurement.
{"formula": "Au6In", "space_group": "P4/mmm", "property": "orbital make-up of the electronic states", "method": {"name": "r²SCAN, with Löwdin's projections of the states", "program": "our DFT code", "known_error": "In our tests on 61 crystals, our DFT code and VASP agreed within 0.05 eV on a centre and 1 point on a share nine times in ten, but another choice of orbitals often changes a share by 10 to 60% of itself, and typically moves a centre by 0.1 eV, or by 0.3 for an early metal's d and 0.7 for a metal's p."}, "notes": ["Our DFT code projects the states on free atoms' orbitals, made orthogonal by Löwdin's method, and our own script averages over energy, so counts and shares are approximate.", "A shell's centre is the mean energy of the middle 80% of its filled states, over all its element's atoms, and its marks are the means around their 10% and 90% points. Its count includes its share of the bonds, so a formally empty shell has one too.", "Energies are from the Fermi level, and states are counted down to −12 eV, or −17 for In 5s and In 5p. A shell may have gaps between its marks, so its centre is a mean and needn't be a level. Weight in a distant band can pull a mark far out, and the centre too.", "Densities of states are of both spins, and are converged to about 5%, except beside narrow peaks and in dips. Those at the Fermi level are averaged over about 0.1 eV, so beside a steep edge they take in its tail.", "These states are calculated without spin–orbit coupling, which would split Au 5d and In 5p."], "caution": "Some of these results are doubtful; see the notes after them.", "structure": {"cell": {"a": 4.046, "c": 8.285}, "sites": [["Au", "1a", 0, 0, 0], ["Au", "1d", 0.5, 0.5, 0.5], ["Au", "4i", 0, 0.5, 0.2351], ["In", "1b", 0, 0, 0.5]], "relaxed_in": "r²SCAN", "starting_structure": "a calculated one from the Alexandria database"}, "values": {"filled_shells": {"Au 5d": {"electrons_per_atom": 9.7, "centre_eV": -4.35, "lower_mark_eV": -6.2, "upper_mark_eV": -2.4}, "In 5s": {"electrons_per_atom": 1.4, "centre_eV": -6.15, "lower_mark_eV": -9.4, "upper_mark_eV": -0.8}, "In 5p": {"electrons_per_atom": 2.3, "centre_eV": -4.56, "lower_mark_eV": -7.7, "upper_mark_eV": -0.7}}, "states_at_the_fermi_level_per_eV_per_atom": 0.31, "mean_states_per_eV_per_atom_in_ranges_from_the_fermi_level": {"−1.5 to 0 eV": 0.29, "−0.3 to 0 eV": 0.29, "0 to 0.3 eV": 0.3, "0 to 1.5 eV": 0.31}, "shares_at_the_fermi_level_percent": {"Au 5d": 23, "In 5p": 16, "In 5s": 8, "the rest": 52}, "states_at_the_fermi_level_per_eV_per_atom_of_its_element": {"Au 5d": 0.084, "In 5s": 0.18, "In 5p": 0.35}}, "ground_state": {"method": "r²SCAN", "program": "our DFT code", "energy_above_hull_meV_per_atom": 70, "magnetic_order": "none"}, "notes_on_the_results": {"notes": ["Within 1.5 eV of the Fermi level the density of states, per eV and atom and averaged over about 0.1 eV, is highest (0.35) at +1.25 eV. Within 1.5 eV of the Fermi level it is lowest (0.24) at +0.40 eV.", "The rest of the states lies in shells that aren't named, such as most elements' outer s, or in no orbital, as between the atoms. At the Fermi level it is so large that the named shells are a poor description. Most metals' empty p shells aren't projected on, so their neighbours' counts and shares take in part of that weight."]}, "run_times": {"this_property": ["Our DFT code, r²SCAN single point with density of states (7 atoms, 405 k-points, 2,048-point k-mesh for the density of states): 63 s on 4 vCPUs (Intel Xeon)."]}}